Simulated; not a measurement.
{"formula": "Rb4ZnSb2", "space_group": "R-3m", "property": "Bader charges", "method": {"name": "r²SCAN+rVV10, with Bader's analysis of the density", "program": "our DFT code", "known_error": "In our tests on over 100 crystals, our DFT code's and VASP's mean charges of an element differed by 0.01 e in the median, and by about 0.3 e at most, in perchlorates, where our DFT code's match a calculation with all the electrons."}, "notes": ["A Bader charge is not an oxidation state: in a salt it's usually smaller, and in an alloy it also counts how the atoms share the space.", "Our own script averages the atoms' charges, and gives any maximum of the density on a bond between two like atoms of a non-metal or metalloid to those atoms.", "The values leave out spin–orbit coupling.", "The remaining notes are on the crystal's structure and ground state.", "Without spin–orbit coupling, a narrow gap in r²SCAN+rVV10 of a compound of Sb, Te, Hg or Tl can be too wide as well as too narrow."], "structure": {"cell": {"a": 6.184, "c": 29.403}, "sites": [["Rb", "6c", 0, 0, 0.2081], ["Rb", "6c", 0, 0, 0.3755], ["Zn", "3a", 0, 0, 0], ["Sb", "6c", 0, 0, 0.0839]], "relaxed_in": "r²SCAN+rVV10", "starting_structure": "a calculated one, made by putting other elements into a structure from the Materials Project or the Crystallography Open Database and relaxing it with the learned potential PET-OMat"}, "values": {"mean_charges_e": {"Rb": 0.73, "Zn": -0.13, "Sb": -1.4}, "mean_basin_volumes_Å3": {"Rb": 35.1, "Zn": 31.3, "Sb": 68.3}}, "ground_state": {"method": "r²SCAN+rVV10", "program": "our DFT code", "energy_above_hull_meV_per_atom": 8, "magnetic_order": "none"}, "notes_on_the_results": {"notes": ["The basins leave out 5% of the cell, where the density is under 0.001 electrons per bohr³.", "The remaining notes are on the crystal's structure and ground state.", "The crystal lies 8 meV per atom above another structure of this formula, one from our own calculations in space group C222_1."]}, "run_times": {"this_property": ["Our DFT code, r²SCAN+rVV10 single point with Bader charges (7 atoms, 108 k-points): 34 s on 4 vCPUs (Intel Xeon)."]}}